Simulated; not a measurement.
{"formula": "MgSb", "space_group": "Pnma", "property": "relaxed structure and formation energy", "method": {"name": "r²SCAN+rVV10", "program": "dft"}, "notes": ["The values with spin–orbit coupling rest on a further run, with no atom moved. All the others leave it out.", "The hull is built from a list of measured and predicted phases of these elements, in the same method. Most of those were relaxed by a learned potential and then loosely by DFT, which in a few left the potential's cell as it was.", "The states at the Fermi level are averaged over about 0.1 eV.", "The formation energy is relative to hcp Mg and rhombohedral Sb."], "values": {"formation_energy_eV_per_atom": -0.314, "energy_above_hull_meV_per_atom": 96, "cohesive_energy_eV_per_atom": 2.62, "band_gap_eV": 0.0, "states_at_fermi_level_per_eV_per_atom": 0.19, "unenhanced_sommerfeld_coefficient_mJ_per_K2_per_mol_of_atoms": 0.46, "density_g_per_cm3": 4.39, "volume_Å3_per_atom": 27.59, "magnetic_order": "none", "formation_energy_with_spin_orbit_eV_per_atom": -0.315, "band_gap_with_spin_orbit_eV": 0.0, "states_at_fermi_level_with_spin_orbit_per_eV_per_atom": 0.2, "dimensions_of_bonding": 3, "is_polar": false, "nearest_neighbours_Å": {"Mg–Sb": 2.83}, "neighbours": {"Mg": "5 Sb (1 at 2.83, 2 at 2.89 and 2 at 3.03 Å) and 2 Mg at 3.56 Å", "Sb": "5 Mg (1 at 2.83, 2 at 2.89 and 2 at 3.03 Å) and 2 Sb at 3.17 Å"}, "lowest_mixture_of_other_formulas": [{"formula": "Mg3Sb2", "space_group": "Ia-3", "share_of_atoms": 0.833, "formation_energy_eV_per_atom": -0.492, "structure_is_from": "the Materials Project"}, {"formula": "Sb", "share_of_atoms": 0.167}], "energy_above_that_mixture_meV_per_atom": 96}, "structure": {"cell": {"a": 6.343, "b": 4.448, "c": 7.824}, "sites": [["Mg", "4c", 0.1779, 0.25, 0.1038], ["Sb", "4c", 0.0909, 0.25, 0.7484]], "relaxed_in": "r²SCAN+rVV10", "before_relaxation": {"source": "a calculated one from the Alexandria database", "space_group": "Pnma", "cell": {"a": 6.29, "b": 4.631, "c": 8.158}, "sites": [["Mg", "4c", 0.1505, 0.25, 0.1277], ["Sb", "4c", 0.1389, 0.25, 0.7779]]}}, "notes_on_the_results": {"notes": ["DFT reaches this structure both by itself and after a learned potential has taken the relaxation's first steps. No distortion of lower symmetry was looked for, except any that an order of spins or orbitals brings, so the crystal may be unstable against one.", "Another structure of this formula, one built by analogy with a form of ZnSb, in space group Pbca, lies 52 meV per atom below the crystal. That structure has a formation energy of −0.366 eV per atom and 28.3 Å³ per atom, and is listed with 16 atoms in its primitive cell. On its own mesh of k-points, that structure's gap is 1.3 eV in r²SCAN+rVV10.", "The Mg₃Sb₂ in the mixture lies 7 meV per atom below its usual form, which is in space group P-3m1 (COD 1539534).", "No moments survive from a start with parallel spins.", "Its electrons could fill whole bands, but these overlap the next by at least 1.43 eV."], "on_the_method": {"known_error": "On compounds with a large volume per atom in our tests, it missed measured formation enthalpies by 0.06 eV per atom and volumes by 1.7% on average. Its competing phases and elements may have used any of our builds. Put on one zero, their energies agreed within 0.13 meV per atom in nine of ten, but about one magnetic run in fifty ended in another state."}}, "run_times": {"relaxation_and_ground_state": ["The learned potential PET-MAD, first guess at the structure, which DFT may not use (8 atoms): 18 s on 4 vCPUs (AMD EPYC).", "r²SCAN+rVV10 single point, 4 runs (8 atoms): from 10 s (144 k-points, light settings) to 21 s (54 k-points, spin-polarised) on 4 vCPUs (Intel Xeon), summing to 65 s.", "r²SCAN+rVV10 single point (8 atoms, 420 k-points): 7 s on 16 vCPUs (Intel Xeon).", "r²SCAN+rVV10 relaxation, 2 runs (8 atoms, 160 k-points, 8 steps): 11 to 16 s each on 16 vCPUs (Intel Xeon).", "r²SCAN+rVV10 relaxation (8 atoms, 72 k-points, 5 steps): 15 s on 4 vCPUs (Intel Xeon).", "r²SCAN+rVV10 single point with band energies (8 atoms, 200 k-points, bands at 198 k-points): 12 s on 16 vCPUs (Intel Xeon).", "r²SCAN+rVV10 single point with density of states (8 atoms, 108 k-points, 864-point k-mesh for the density of states): 7 s on 16 vCPUs (AMD EPYC).", "r²SCAN+rVV10+SOC single point with density of states (8 atoms, 108 k-points, 864-point k-mesh for the density of states): 26 s on 16 vCPUs (Intel Xeon).", "Together these used 28 vCPU-minutes."]}}